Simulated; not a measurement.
{"formula": "InGaP2", "space_group": "R3m", "property": "point defect", "of": {"defect": "Dy on In's site"}, "method": {"name": "r²SCAN supercell at one k-point, searched from several starting structures in PBEsol, corrected for its size, and set against HSE06's band edges, with the 4f electrons of Dy held in the core, as many as Dy³⁺ has", "program": "VASP 6.6.1, with our DFT code for the band edges and the permittivity, and pydefect 0.10.1 for the correction", "known_error": "This sort of defect wasn't checked systematically, but donors' levels deeper than 0.1 eV were 0.4 eV from measured ones on average, and anion vacancies' 0.6 eV; any level at which the 4f shell of Dy gains or loses an electron is missing, and so is any charge that needs one; formation energies were 0.5 eV off for Schottky and Frenkel pairs, nearly all in halides, and a like calculation of neutral oxygen vacancies was 0.8 eV off."}, "notes": ["Charges from +2 to −4 were calculated, in a supercell of 48 atoms whose images lie 10.6 Å apart. There, at one mean-value k-point, away from Γ, VASP relaxed 27 defect structures with PBEsol, and then, with r²SCAN, the best at each charge that the defect held. A relaxation stops, often at its first step in the second functional, once it is predicted to gain under 4 meV more in the first or 8 meV in the second, and that gain is counted. One that runs out of steps may have up to 50 meV left. The size correction (after Kumagai and Oba) uses a static permittivity of 12.2 to 12.4 by axis.", "The 4f electrons of Dy are held in the core, so any band edge, level or trapping that they would bring is left out."], "caution": "Some of these results are doubtful; see the notes after them.", "values": {"host_band_gap_eV": 1.49, "stable_charges": [0], "transition_levels": [], "formation_energy_with_fermi_level_at_valence_band_top_eV": {"0": 2.03, "-1": 4.34}, "formation_energy_with_fermi_level_in_mid_gap_eV": 2.03, "growth_for_these_energies": {"favours_the_defect": "most", "chemical_potentials_from_elements_at_0_K_eV": {"Dy": -3.71, "In": -0.71}, "in_equilibrium_with": ["the phases into which the crystal would decompose, in its place", "solid InP from the Materials Project", "solid DyP from the Materials Project"]}}, "structure": {"cell": {"a": 4.014, "c": 19.761}, "sites": [["In", "3a", 0, 0, 0], ["Ga", "3a", 0, 0, 0.4997], ["P", "3a", 0, 0, 0.1293], ["P", "3a", 0, 0, 0.6187]], "relaxed_in": "r²SCAN", "starting_structure": "a calculated one from the Materials Project"}, "ground_state": {"method": "r²SCAN", "program": "our DFT code", "energy_above_hull_meV_per_atom": 42, "magnetic_order": "none"}, "notes_on_the_results": {"notes": ["Aligned by the mean electrostatic potential, HSE06's valence-band top lies 0.25 eV below r²SCAN's, and its conduction-band bottom 0.17 eV above r²SCAN's, whose gap is 1.07 eV with the supercell's settings. Unless it is said below, a deep level stays put while those edges move, so its depth changes by that edge's shift.", "The defect is neutral at every Fermi level, with no level in the gap.", "At a charge of 0, it has 4 P at 2.63 to 2.68 Å, where In had 4 P at 2.50 to 2.55 Å.", "These energies put the crystal 42 meV per atom above its competing phases of other formulas, so it is taken as level with them, which narrows the chemical potentials' range or fixes them.", "These numbers aren't settled, and are only for information. With the Fermi level at the valence-band top, the formation energy came out at 6.49 eV at a charge of −2.", "With the Fermi level at the valence-band top, the formation energy is 4.00 eV at a charge of +2, 9.11 eV at −3 and 11.92 eV at −4. By these runs those charges are never stable, and in a larger cell the defect may not keep them.", "At a charge of −1, where it isn't stable, the last carriers may be the band's own, which only so small a cell holds near the defect. An electron that might trap itself beside it wasn't sought. Only the nearest neighbours are listed, so longer bonds may be left out.", "The remaining notes are on the crystal's structure and ground state.", "Another structure of this formula, one from Alexandria in space group I-42d, lies 30 meV per atom below the crystal.", "At its size, the gap in r²SCAN is typically 20 to 40% too narrow, by our tests, and can be under half the real one."]}, "run_times": {"this_property": ["Our DFT code, r²SCAN single point (4 atoms, 108 k-points): 6 s on 4 vCPUs (AMD EPYC).", "Our DFT code, HSE06 single point with band energies (4 atoms, 196 k-points, bands at 1 k-point): 26 s on 16 vCPUs (AMD EPYC).", "Our DFT code, r²SCAN single point with band energies (4 atoms, 196 k-points, bands at 4 k-points): 5 s on 4 vCPUs (AMD EPYC).", "Our DFT code, r²SCAN DFPT Γ-point phonons, permittivity and Born charges with their ground state (4 atoms, 256 k-points, 864-point k-mesh for the density and further k-points of its own for the field's response): 25 s on 16 vCPUs (AMD EPYC).", "pydefect, finite-size charge corrections, 29 runs: 2 to 3 s each on 4 vCPUs (AMD EPYC), summing to 82 s.", "Its runs, timed or not, include those on the perfect crystal, and any on an element, but not those behind its hull of competing phases."]}}